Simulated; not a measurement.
{"formula": "Zn2Sn", "space_group": "Cmcm", "property": "optical response and colour of a metal", "method": {"name": "r²SCAN", "program": "dft", "known_error": "In our tests on 21 metals, its reflectance near 633 nm missed the measured one by 4 percentage points in the median, but by 19 to 28 in copper, TiN and AuAl₂, and in an earlier test by 38 in VN."}, "notes": ["The spectrum is that of independent particles, without local fields or spin–orbit coupling. The free electrons' damping isn't calculated, but taken as 0.1 eV. The transitions between bands are smeared by 0.1 eV, and their lifetimes, which would smooth peaks and dips, are left out.", "A reflectance is a flat surface's at normal incidence, and the colour is that of its mirror reflection in daylight. They and ε are means over polarisations. The film is free-standing and has that mean ε, and the sunlight is AM1.5G. The sphere is far smaller than the wavelength, and a value for a range is a mean over photon energy.", "The lowest plasmon is taken as the first energy at which ε₁ rises through zero with an ε₂ under 2, or under 5 if that zero is sharp. The strongest peak of energy loss can lie far higher. Over 8 eV ε₁ often grazes zero, so the plasmon can be many eV wide, and another zero could have counted. Its energy hasn't been tested against measurement.", "The remaining notes are on the crystal's structure and ground state.", "r²SCAN puts grey tin, the reference for Sn, about 0.1 eV per atom too far below white tin, the metal (against the real difference in Mehl et al., arXiv:2010.07168). So a metal's formation energy can be about 0.1 eV too high for each Sn atom, as our fit to measured intermetallics also finds, with a wide scatter. That changes its energy above the hull only where elemental Sn is a competing phase."], "values": {"unscreened_plasma_energy_of_free_electrons_eV": 8.5, "least_unscreened_plasma_energy_over_polarisations_eV": 7.88, "polarisation_of_plasmon_and_onset": "along a", "lowest_plasmon_eV": 13.04, "interband_onset_eV": null, "reflectance_percent": {"450 nm": 84, "550 nm": 83, "633 nm": 83, "650 nm": 83}, "permittivity_at_633_nm": {"ε1": -39, "ε2": 32}, "interband_ε2": {"0.5 eV": 101, "0.75 eV": 86, "1 eV": 69, "1.25 eV": 65, "1.5 eV": 60, "2 eV": 30, "3 eV": 10, "5 eV": 2.0}, "plasmonic_quality_−ε1/ε2_at_633_nm": 1.2, "colour_CIELAB": {"L*": 93, "a*": 0, "b*": 0, "C*": 0}, "sunlight_absorbed_by_an_opaque_piece_percent": 17, "daylight_through_a_10_nm_film_percent": 10, "width_of_hyperbolic_range_eV": 0.0, "absorption_of_a_small_sphere_in_water_um2_per_um3": {"400 to 700 nm": 4.9, "700 to 1350 nm": 1.5}, "mean_interband_ε2_from_800_to_2500_nm": 75}, "structure": {"cell": {"a": 3.274, "b": 12.55, "c": 5.458}, "sites": [["Zn", "4a", 0, 0, 0], ["Zn", "4c", 0, 0.3716, 0.25], ["Sn", "4c", 0, 0.6748, 0.25]], "relaxed_in": "r²SCAN", "starting_structure": "a calculated one from the Alexandria database"}, "ground_state": {"method": "r²SCAN", "program": "dft", "energy_above_hull_meV_per_atom": 124, "magnetic_order": "none"}, "notes_on_the_results": {"notes": ["The free electrons' plasma energy is 8.50 eV (9.5 along a, 7.9 along b and 8.0 along c). The plasmon is given for light polarised along a, where the crystal conducts best. With the transitions between bands, the lowest plasmon lies at 13.04 eV, where that polarisation's ε₁ rises through zero and ε₂, with the free electrons' part, is 0.47.", "For light polarised along a, the ε₂ of the transitions between bands is already over 1 at 0.3 eV, the lowest energy that is looked at, so no onset is given. A clear window, in which it stays under 1 just above the plasmon, is looked for only where the plasmon lies under 5 eV.", "At 633 nm, depending on the polarisation, it reflects 85% along a, 86% along b and 78% along c, a contrast of 7 points by the unrounded values.", "The absorption of a small sphere of it in water has no strong, clear peak between 0.5 and 5 eV, but rises to 53 μm² per μm³ by 5 eV. The sphere's plasmon needs ε₁ near −3.5 and a small ε₂."]}, "run_times": {"this_property": ["r²SCAN single point with independent-particle optics (6 atoms, 600 k-points, 300-point k-mesh for the optics, 74 bands, k·p interpolation between the k-points): 73 s on 4 vCPUs (AMD EPYC)."]}}